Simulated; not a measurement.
{"formula": "Cs2Ce2ZrSe6", "space_group": "C2/m", "property": "magnetic ground state among collinear orders", "method": {"name": "r²SCAN+rVV10", "program": "dft", "known_error": "On compounds of Ce, Yb and the actinides in our tests, it told rightly whether a magnet has a net moment or is an antiferromagnet in 29 of 41, and gave moments to 30 of 43 that have no magnetic order. Its competing phases and elements may have used any of our builds. Put on one zero, their energies agreed within 0.13 meV per atom in nine of ten, but about one magnetic run in fifty ended in another state."}, "notes": ["The moments are spins alone, and a site's is that within a sphere whose radius is about 0.4 of its atom's shortest bond.", "r²SCAN leaves the 4f electron of trivalent Ce at the Fermi level, which can make an insulator a metal. A partly filled 4f shell has several states in r²SCAN, and a calculation can end in one that is up to 0.1 eV per atom above the lowest.", "Beside the open 4f shell of trivalent Ce, Eu or Yb, the gap in r²SCAN+rVV10 usually opens at the 4f levels, and was 4 to 8 times too narrow in our tests on five oxides.", "The moment on Ce is the spin alone, without the orbital moment, which opposes the spin and is usually larger."], "caution": "Some of these results are doubtful; see the notes after them.", "structure": {"cell": {"a": 7.322, "b": 12.558, "c": 8.8, "beta": 106.72}, "sites": [["Cs", "4g", 0, 0.1723, 0], ["Ce", "4h", 0, 0.3334, 0.5], ["Zr", "2c", 0, 0, 0.5], ["Se", "4i", 0.2425, 0, 0.316], ["Se", "8j", 0.219, 0.1536, 0.6852]], "relaxed_in": "r²SCAN+rVV10", "starting_structure": "a calculated one from the Alexandria database"}, "values": {"magnetic_order": "antiferromagnetic", "kind_of_order_is_decided_in_this_method": false, "net_moment_μB_per_formula_unit": 0.0, "site_moments_μB": {"Ce": [1.01, -1.01]}, "list_of_orders": [{"order": "spins opposed in all of the Ce–Ce pairs at 4.18 Å, all at 4.22 Å and none at 8.76 Å", "energy_meV_per_magnetic_atom": -0.4}, {"order": "the ground state's order (spins opposed in all of the Ce–Ce pairs at 4.18 Å, all at 4.22 Å and all at 8.76 Å)", "energy_meV_per_magnetic_atom": -0.3}, {"order": "spins opposed in none of the Ce–Ce pairs at 4.18 Å, none at 4.22 Å and all at 8.76 Å", "energy_meV_per_magnetic_atom": 0.0}, {"order": "parallel spins", "energy_meV_per_magnetic_atom": 0}]}, "ground_state": {"method": "r²SCAN+rVV10", "program": "dft", "energy_above_hull_meV_per_atom": 27}, "notes_on_the_results": {"notes": ["By their coarse meshes of k-points, the list's energies can be several meV off.", "The lowest orders that were compared lie within 1 meV per magnetic atom of each other, so in this method the crystal would order only below about 10 K, if at all, unless other pairs of spins couple more strongly.", "The magnetic order is undecided, since the lowest states are too close to rank with confidence. One of them has a net moment of 2.0 μB per formula unit, and the values are for another. Spins are opposed in all of the Ce–Ce pairs at 4.18 Å and in all at 4.22 Å. The spins form alternating (010) layers, 2.1 to 4.2 Å apart.", "This is the lowest state found from 11 collinear starts. The list's distances and energies, per Ce, are from rougher runs with fewer k-points, on the structure relaxed from parallel spins. With the full k-points, and relaxed only where that promised a gain, this state lies 0.3 meV per Ce below parallel spins. Relaxing this order promised next to no gain, so its structure is the one to which the parallel start relaxed. The gap depends on the order: in r²SCAN+rVV10 and on the same k-points, another state, with a net moment of 2.0 μB per formula unit, has a gap that is 0.09 eV narrower. The list leaves out further states, from +0.1 up."]}}